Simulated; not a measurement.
{"formula": "Cd5Te4S", "space_group": "R3m", "property": "infrared spectrum", "method": {"name": "r²SCAN+rVV10, from the harmonic vibrations at Γ and the Born charges, with the response to a field in r²SCAN", "program": "dft", "known_error": "In our tests of r²SCAN on 200 measured infrared and Raman lines of 41 crystals, half of the frequencies were within 1.6% and nine in ten within 7%, soft ones worst, but no intensity was compared with a measurement."}, "notes": ["By symmetry, the optical modes are 9A1 + 9E, seen in both Raman and infrared spectra.", "Only a few kinds of bond are examined in naming a mode's motion, so it may also stretch others.", "The lines are at their harmonic, transverse frequencies. Stability away from Γ wasn't calculated. Intensities are areas, averaged over directions and for a mole of the formula as it's written. A relative one has the largest as 100. Brackets give the direction of the field that is absorbed. Only the main shares of the kinetic energy are given.", "The values leave out spin–orbit coupling.", "The remaining notes are on the crystal's structure and ground state.", "Without spin–orbit coupling, a narrow gap in r²SCAN+rVV10 of a compound of Sb, Te, Hg or Tl can be too wide as well as too narrow.", "With spin–orbit coupling a gap in r²SCAN+rVV10 is usually too narrow, so it needn't be nearer the real one than the gap without."], "values": {"infrared_active_lines": 18, "strongest_line_cm-1": 146, "its_intensity_km_per_mol": 545, "total_intensity_km_per_mol": 1678, "highest_polar_longitudinal_frequency_cm-1": 281, "lines": [{"frequency_cm-1": 20, "symmetry": "E (⊥ c)", "relative_intensity": 0, "raman_active": true, "kinetic_energy": "Cd 52%, Te 47%"}, {"frequency_cm-1": 21, "symmetry": "E (⊥ c)", "relative_intensity": 0, "raman_active": true, "kinetic_energy": "Cd 52%, Te 46%"}, {"frequency_cm-1": 25, "symmetry": "E (⊥ c)", "relative_intensity": 0, "raman_active": true, "kinetic_energy": "Cd 53%, Te 47%"}, {"frequency_cm-1": 33, "symmetry": "E (⊥ c)", "relative_intensity": 0, "raman_active": true, "kinetic_energy": "Cd 76%"}, {"frequency_cm-1": 60, "symmetry": "A1 (∥ c)", "relative_intensity": 0, "raman_active": true, "kinetic_energy": "Te 50%, Cd 50%"}, {"frequency_cm-1": 65, "symmetry": "A1 (∥ c)", "relative_intensity": 0, "raman_active": true, "kinetic_energy": "Cd 59%, Te 36%"}, {"frequency_cm-1": 105, "symmetry": "A1 (∥ c)", "relative_intensity": 0, "raman_active": true, "kinetic_energy": "Cd 61%, Te 38%"}, {"frequency_cm-1": 111, "symmetry": "A1 (∥ c)", "relative_intensity": 0, "raman_active": true, "kinetic_energy": "Cd 79%, Te 16%"}, {"frequency_cm-1": 146, "symmetry": "A1 (∥ c)", "relative_intensity": 56, "raman_active": true, "kinetic_energy": "Te 53%, Cd 47%"}, {"frequency_cm-1": 146, "symmetry": "E (⊥ c)", "relative_intensity": 100, "raman_active": true, "kinetic_energy": "Cd 52%, Te 47%"}, {"frequency_cm-1": 147, "symmetry": "E (⊥ c)", "relative_intensity": 15, "raman_active": true, "kinetic_energy": "Cd 51%, Te 49%"}, {"frequency_cm-1": 148, "symmetry": "E (⊥ c)", "relative_intensity": 8, "raman_active": true, "kinetic_energy": "Te 50%, Cd 49%"}, {"frequency_cm-1": 149, "symmetry": "E (⊥ c)", "relative_intensity": 3, "raman_active": true, "kinetic_energy": "Te 52%, Cd 48%"}, {"frequency_cm-1": 152, "symmetry": "A1 (∥ c)", "relative_intensity": 5, "raman_active": true, "kinetic_energy": "Te 57%, Cd 43%"}, {"frequency_cm-1": 160, "symmetry": "A1 (∥ c)", "relative_intensity": 5, "raman_active": true, "kinetic_energy": "Te 53%, Cd 46%"}, {"frequency_cm-1": 166, "symmetry": "A1 (∥ c)", "relative_intensity": 0, "raman_active": true, "kinetic_energy": "Cd 51%, Te 49%"}, {"frequency_cm-1": 181, "symmetry": "E (⊥ c)", "relative_intensity": 74, "raman_active": true, "kinetic_energy": "S 82%, Cd 16%", "motion": "stretches Cd–S"}, {"frequency_cm-1": 272, "symmetry": "A1 (∥ c)", "relative_intensity": 41, "raman_active": true, "kinetic_energy": "S 85%", "motion": "stretches Cd–S"}]}, "structure": {"cell": {"a": 4.513, "c": 55.361}, "sites": [["Cd", "3a", 0, 0, 0], ["Cd", "3a", 0, 0, 0.1949], ["Cd", "3a", 0, 0, 0.3898], ["Cd", "3a", 0, 0, 0.5974], ["Cd", "3a", 0, 0, 0.7923], ["Te", "3a", 0, 0, 0.1441], ["Te", "3a", 0, 0, 0.5466], ["Te", "3a", 0, 0, 0.7416], ["Te", "3a", 0, 0, 0.949], ["S", "3a", 0, 0, 0.3441]], "relaxed_in": "r²SCAN+rVV10", "starting_structure": "a calculated one from the Materials Project"}, "ground_state": {"method": "r²SCAN+rVV10", "program": "dft", "energy_above_hull_meV_per_atom": 31, "magnetic_order": "none"}, "notes_on_the_results": {"notes": ["The Born charges, as means over directions and each element's atoms, are 2.22 for Cd, −2.12 for Te and −2.62 for S."]}, "run_times": {"this_property": ["r²SCAN+rVV10 finite-difference Γ-point phonons with their ground state (10 atoms, 128 k-points): 2.3 min on 16 vCPUs (AMD EPYC).", "r²SCAN DFPT permittivity and Born charges with their ground state (10 atoms, 128 k-points, further k-points of its own for the field's response): 8.9 min on 4 vCPUs (Intel Xeon 6975P-C).", "Together these used 72 vCPU-minutes."]}}